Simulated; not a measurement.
{"formula": "Ba3Pt7Au2", "space_group": "R-3m", "property": "relaxed structure and formation energy", "method": {"name": "r²SCAN", "program": "our DFT code", "known_error": "On alloys and other crystals with few anions or none in our tests, it missed measured formation enthalpies by 0.05 eV per atom and volumes by 1.5% on average. Its competing phases and elements may have used any of our builds. Put on one zero, their energies agreed within 0.13 meV per atom in nine of ten, but about one magnetic run in fifty ended in another state."}, "notes": ["A learned potential took the relaxation's first steps, and DFT finished it. No distortion of lower symmetry was looked for, except any that an order of spins or orbitals brings, so the crystal may be unstable against one.", "The values with spin–orbit coupling rest on a further run, with no atom moved. All the others leave it out. In our tests on six compounds, our DFT code and VASP differed by 0.01 eV per atom on average in the coupling's effect on the formation energy.", "The hull is built from a list of measured and predicted phases of these elements, in the same method. Most of those were relaxed by a learned potential and then loosely by DFT, which in a few left the potential's cell as it was.", "In our tests the cohesive energies of 22 transition metals missed by 0.4 eV per atom on average, and a compound carries its elements' errors in proportion.", "The states at the Fermi level are averaged over about 0.1 eV.", "A label such as Ba1 counts that element's sites, in the structure's order.", "The formation energy is relative to bcc Ba, fcc Pt and fcc Au.", "Our list of phases has no other structure of this formula, so none was compared."], "structure": {"cell": {"a": 5.635, "c": 27.243}, "sites": [["Ba", "3a", 0, 0, 0], ["Ba", "6c", 0, 0, 0.1405], ["Pt", "3b", 0, 0, 0.5], ["Pt", "18h", 0.1667, 0.8333, 0.4166], ["Au", "6c", 0, 0, 0.3324]], "relaxed_in": "r²SCAN", "before_relaxation": {"source": "a calculated one from the Alexandria database", "space_group": "R-3m", "cell": {"a": 5.696, "c": 27.472}, "sites": [["Ba", "3a", 0, 0, 0], ["Ba", "6c", 0, 0, 0.1406], ["Pt", "3b", 0, 0, 0.5], ["Pt", "18h", 0.1666, 0.8334, 0.4168], ["Au", "6c", 0, 0, 0.3323]]}}, "values": {"formation_energy_eV_per_atom": -0.716, "energy_above_hull_meV_per_atom": 0, "cohesive_energy_eV_per_atom": 5.11, "band_gap_eV": 0.0, "states_at_fermi_level_per_eV_per_atom": 0.51, "unenhanced_sommerfeld_coefficient_mJ_per_K2_per_mol_of_atoms": 1.21, "density_g_per_cm3": 14.44, "volume_Å3_per_atom": 20.81, "magnetic_order": "none", "formation_energy_with_spin_orbit_eV_per_atom": -0.679, "band_gap_with_spin_orbit_eV": 0.0, "states_at_fermi_level_with_spin_orbit_per_eV_per_atom": 0.54, "dimensions_of_bonding": 3, "is_polar": false, "nearest_neighbours_Å": {"Pt–Au": 2.77, "Pt–Pt": 2.8, "Ba–Pt": 3.22, "Ba–Au": 3.25}, "neighbours": {"Ba1": "6 Au at 3.25 Å, 12 Pt at 3.62 Å and 2 Ba at 3.83 Å", "Ba2": "12 Pt (6 at 3.22, 3 at 3.33 and 3 at 3.40 Å) and 4 Ba (3 at 3.55 and 1 at 3.83 Å)", "Pt1": "6 Pt at 2.80 Å and 6 Ba at 3.33 Å [icosahedron]", "Pt2": "2 Au at 2.77 and 2.81 Å, 5 Pt (1 at 2.80 and 4 at 2.82 Å) and 5 Ba (2 at 3.22, 1 at 3.40 and 2 at 3.62 Å) [icosahedron]", "Au": "6 Pt (3 at 2.77 and 3 at 2.81 Å), 3 Ba at 3.25 Å and 3 Au at 3.25 Å"}, "lowest_mixture_of_other_formulas": [{"formula": "BaPt2", "space_group": "Fd-3m", "share_of_atoms": 0.5, "formation_energy_eV_per_atom": -0.863, "structure_is_from": "the Materials Project"}, {"formula": "Ba2Pt5Au5", "space_group": "Pmmm", "share_of_atoms": 0.4, "formation_energy_eV_per_atom": -0.563, "structure_is_from": "Alexandria"}, {"formula": "BaPt5", "space_group": "P6/mmm", "share_of_atoms": 0.1, "formation_energy_eV_per_atom": -0.566, "structure_is_from": "the Materials Project"}], "energy_above_that_mixture_meV_per_atom": -2}, "notes_on_the_results": {"notes": ["The relaxed crystal is itself among the listed phases, one from Alexandria.", "No lower state came from starting with parallel spins."]}, "run_times": {"relaxation_and_ground_state": ["The learned potential PET-MAD, first guess at the structure, which DFT may not use (12 atoms): 14 s on 4 vCPUs (AMD EPYC).", "Our DFT code, r²SCAN single point, 5 runs (12 atoms): from 12 s (196 k-points, light settings) to 24 s (392 k-points) on 4 vCPUs (AMD EPYC), summing to 94 s.", "Our DFT code, r²SCAN relaxation (12 atoms, 196 k-points, 4 steps): 10 s on 16 vCPUs (AMD EPYC).", "Our DFT code, r²SCAN single point with band energies (12 atoms, 196 k-points, bands at 98 k-points): 12 s on 16 vCPUs (AMD EPYC).", "Our DFT code, r²SCAN single point with density of states (12 atoms, 108 k-points, 864-point k-mesh for the density of states): 7 s on 16 vCPUs (AMD EPYC).", "Our DFT code, r²SCAN+SOC single point with density of states (12 atoms, 108 k-points, 864-point k-mesh for the density of states): 28 s on 16 vCPUs (AMD EPYC).", "Together these used 22 vCPU-minutes."]}}